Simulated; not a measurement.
{"formula": "Ti8C4N3", "space_group": "C2/m", "property": "Bader charges", "method": {"name": "r²SCAN, with Bader's analysis of the density", "program": "our DFT code", "known_error": "In our tests on over 100 crystals, our DFT code's and VASP's mean charges of an element differed by 0.01 e in the median, and by about 0.3 e at most, in perchlorates, where our DFT code's match a calculation with all the electrons."}, "notes": ["Sites are numbered by element in the order of the structure's list, and are given only where an element's atoms differ by 0.05 e or more.", "A Bader charge is not an oxidation state: in a salt it's usually smaller, and in an alloy it also counts how the atoms share the space.", "Our own script averages the atoms' charges, and gives any maximum of the density on a bond between two like atoms of a non-metal or metalloid to those atoms.", "Electrons between the atoms, as in an electride, count as an atom's unless the density has a maximum there."], "values": {"mean_charges_e": {"Ti": 1.65, "C": -1.95, "N": -1.81}, "charges_of_unlike_sites_e": {"Ti1": 1.86, "Ti2": 1.59, "Ti3": 1.58, "Ti4": 1.59, "C1": -1.97, "C2": -1.9, "C3": -1.96}, "mean_basin_volumes_Å3": {"Ti": 8.9, "C": 12.5, "N": 11.7}}, "structure": {"cell": {"a": 8.553, "b": 8.566, "c": 6.044, "beta": 134.91}, "sites": [["Ti", "4g", 0, 0.2473, 0], ["Ti", "4h", 0, 0.2569, 0.5], ["Ti", "4i", 0.2575, 0, 0.4997], ["Ti", "4i", 0.2576, 0, 0.0117], ["C", "2a", 0, 0, 0], ["C", "2d", 0, 0.5, 0.5], ["C", "4e", 0.25, 0.25, 0], ["N", "2b", 0, 0.5, 0], ["N", "4f", 0.25, 0.25, 0.5]], "relaxed_in": "r²SCAN", "starting_structure": "a calculated one from the Alexandria database"}, "ground_state": {"method": "r²SCAN", "program": "our DFT code", "energy_above_hull_meV_per_atom": 30, "magnetic_order": "none"}, "run_times": {"this_property": ["Our DFT code, r²SCAN single point with Bader charges (15 atoms, 8×8×8 k-mesh): 11 s on 16 vCPUs (AMD EPYC)."]}}